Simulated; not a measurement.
{"material": "amorphous SiO₂/largely crystalline HfO₂ with an oxide layer of 75% Ti and 25% V", "family": "dipole layers between amorphous silica and largely crystalline hafnia", "design": {"dopant": "V", "codopant": "Ti", "share": 75}, "added_cations_1e14_per_cm2": {"Ti": 5.44, "V": 1.81}, "method": "Learned potentials made this structure. NEP89 quenched the two films, and PET-MAD relaxed them, and then, with every mass set to 25 u, melted the middle of the stack at 5000 K, held it at 3200 K for 4.5 ps, cooled it to 1400 K in 9 ps and then to 100 K, and relaxed it. r²SCAN at 500 eV (PAW, Γ point, dipole correction) then relaxed it for up to 12 steps, towards 0.12 eV/Å. Atoms tagged 0 stayed where the potentials put them, and those tagged 2 moved as one body. The undoped stacks' and crystalline oxides' values were calculated beforehand in the DFT code, with the same PAW files. A threshold shift is the vacuum step of a blank, which is the same stack with a layer of HfO₂, less this stack's.", "check_against_measurements": "This method missed its check: for six elements, differences between mean shifts were 0.32 V off, where 0.25 was allowed and predicting no change gives 0.44. That supports a large change's direction, and not its size. The other quantities are unchecked. Measured with Ti alone, in other stacks: about +0.25 V for 1 nm of its oxide (Maeng et al., Applied Physics Letters 96, 082905, 2010). No measured shift was compared for V.", "limits": "There is no silicon channel, gate metal or fixed charge, and the layer was put at the interface by hand. The potentials have no explicit long-range electrostatics. PET-MAD's energies favour large dipoles more than r²SCAN's do, so it probably exaggerates differences between layers. The slab's free faces can set its gap. The melt's height is fixed by an assumed volume for each oxide, which the added thickness mostly repeats.", "note": "This is one small glass. Its step scatters from glass to glass by 0.6 to 1.2 V, depending on the layer, so only the mean of many is a prediction. A state's shares are as the DFT code divides it among the atoms, and another division would give other shares.", "zero_of_the_shifts": "The blank only adds HfO₂ to HfO₂, which should shift nothing, yet its vacuum step lies 0.26 ± 0.05 V from that of the stack with no layer, for an unknown cause. So the zero of these shifts is unsure by about that much, and those from the blank were mostly more negative than the measured ones. This layer's mean shift is negative from the blank and positive from the stack with no layer, so the calculation doesn't show which way it moves a threshold.", "threshold_shift_of_all_cells_V": {"mean": -0.18, "standard_error": 0.066, "cells": 126, "mean_from_the_stack_with_no_layer": 0.095}, "r2SCAN": {"vacuum_step_hafnia_less_silica_eV": -1.484, "slab_gap_eV": 1.916, "highest_filled_state_shares": {"O": 0.95, "Si": 0.0, "Hf": 0.05, "Ti": 0.0, "V": 0.0}, "lowest_empty_state_shares": {"O": 0.25, "Si": 0.0, "Hf": 0.03, "Ti": 0.0, "V": 0.72}, "threshold_shift_V": -0.076, "largest_force_left_eV_per_angstrom": 0.116, "dopants": {"Ti": {"effective_coordination_number": 4.48, "oxygen_bond_angstrom": 1.879, "share_of_its_oxygens_on_Si": 0.23, "share_of_its_oxygens_on_Hf": 0.59}, "V": {"effective_coordination_number": 3.99, "oxygen_bond_angstrom": 1.727, "share_of_its_oxygens_on_Si": 0.0, "share_of_its_oxygens_on_Hf": 0.88}}, "Si_O_Si_bridges": 45, "oxygens_on_one_Si": 6, "O_O_bonds": 0}, "structure_from_the_learned_potentials": {"cell_angstrom": [10.5, 10.5, 29.0], "elements": "O O Si O O O O Si Si O O Si O O O Si O O Si Si Si O O Si O O O Si O O Si Si O O O O O Si Si O O O Si Si O O Si O O Si O O O O O O O O O Si O Si Si O O O O Si Si O O Si O Hf O Hf O Hf Hf O O Hf Hf O O O O Hf O O O O O O O Hf O Hf O Hf O Hf O O Hf O O Hf O O O Hf O Hf O O O O O Hf O O O Hf O O O O Hf Hf O Hf Hf Hf O O O Hf O O O O O Hf O O O Ti Ti O O O Ti O Ti O Ti Ti O O O O V O O O V O O", "tags": "0111010001010011100100100000110011000100101011101110101000011010111101111122111211212222112221121111121221112222222211111211121212211212222112221111111111111111111111111", "positions_angstrom": [[2.293, 9.936, 7.052], [7.994, 0.512, 9.634], [4.876, 7.626, 11.783], [3.514, 4.682, 10.851], [10.026, 10.475, 7.257], [9.282, 6.113, 11.94], [7.614, 9.796, 5.948], [3.198, 8.731, 6.457], [0.568, 2.601, 8.525], [3.503, 0.979, 11.977], [9.346, 1.275, 5.16], [3.167, 9.906, 12.258], [1.461, 1.271, 8.532], [9.196, 4.045, 5.291], [5.514, 2.828, 11.637], [6.72, 6.157, 9.602], [2.444, 2.257, 16.576], [6.15, 9.936, 8.104], [1.002, 10.329, 7.951], [6.892, 3.636, 11.399], [3.392, 6.002, 7.333], [3.493, 7.612, 7.61], [7.166, 4.65, 12.633], [0.441, 7.893, 5.657], [5.853, 1.203, 6.142], [0.282, 7.858, 7.298], [1.754, 5.787, 7.4], [6.083, 5.442, 6.599], [8.14, 6.939, 9.748], [5.489, 0.476, 10.495], [0.398, 6.431, 8.109], [9.341, 2.633, 6.08], [6.839, 4.599, 10.081], [3.724, 2.405, 9.761], [2.081, 8.043, 5.385], [0.166, 2.857, 6.983], [4.703, 9.292, 5.975], [3.138, 3.889, 9.503], [6.062, 10.117, 6.487], [10.09, 9.16, 5.076], [1.71, 4.953, 12.576], [6.029, 2.026, 8.603], [3.328, 5.072, 12.407], [9.2, 10.286, 5.852], [0.858, 9.513, 9.363], [1.551, 3.74, 9.16], [0.367, 9.731, 10.902], [9.614, 5.577, 7.513], [10.079, 0.638, 11.161], [4.54, 1.707, 10.979], [9.734, 2.542, 9.408], [6.267, 6.156, 8.042], [3.834, 6.597, 12.495], [4.55, 5.86, 6.132], [1.586, 9.685, 11.962], [10.116, 6.56, 5.145], [7.469, 5.895, 5.826], [5.995, 3.833, 6.603], [8.076, 2.392, 7.06], [6.44, 0.564, 9.22], [3.996, 8.89, 11.279], [9.087, 5.544, 5.936], [8.97, 1.548, 10.417], [3.85, 4.76, 8.303], [8.312, 6.249, 14.46], [9.823, 8.521, 11.176], [5.669, 6.968, 10.54], [9.486, 7.039, 10.648], [6.465, 2.39, 7.085], [8.076, 2.523, 11.345], [0.246, 6.55, 9.698], [8.541, 5.341, 13.153], [6.383, 4.646, 20.322], [9.716, 8.718, 18.454], [4.658, 0.528, 21.915], [8.15, 1.79, 23.494], [3.534, 4.762, 16.238], [1.5, 6.16, 19.828], [3.043, 3.552, 18.124], [6.396, 2.941, 23.923], [7.966, 7.618, 17.901], [6.373, 8.769, 18.546], [9.896, 4.376, 22.391], [6.442, 4.277, 15.49], [4.657, 5.778, 21.909], [9.903, 0.5, 23.868], [1.146, 0.533, 21.91], [4.652, 7.038, 23.491], [1.409, 2.374, 18.975], [0.926, 9.852, 18.123], [9.905, 8.191, 23.921], [8.153, 8.506, 22.108], [4.655, 8.505, 22.102], [6.172, 9.732, 20.294], [9.472, 5.091, 17.062], [4.651, 1.79, 23.494], [2.835, 4.677, 20.195], [4.682, 6.321, 19.928], [10.494, 7.896, 16.668], [6.121, 3.435, 18.664], [4.586, 5.048, 18.367], [1.147, 1.791, 23.492], [10.299, 2.23, 16.635], [1.147, 3.257, 22.101], [1.149, 7.041, 23.488], [2.929, 10.306, 20.16], [1.214, 4.747, 18.131], [10.13, 3.378, 18.419], [6.406, 0.5, 23.865], [4.65, 3.252, 22.099], [2.899, 5.748, 23.853], [9.903, 9.628, 22.394], [8.146, 5.784, 21.91], [2.898, 4.371, 22.388], [8.147, 3.256, 22.103], [1.141, 5.781, 21.908], [5.532, 0.152, 18.063], [7.246, 5.049, 18.089], [6.525, 7.232, 20.024], [7.413, 5.835, 16.169], [2.961, 7.313, 20.25], [2.9, 8.188, 23.919], [9.692, 1.725, 19.823], [4.729, 0.672, 19.864], [9.632, 4.499, 20.066], [6.4, 5.748, 23.867], [10.044, 7.003, 19.454], [6.4, 8.19, 23.924], [1.896, 8.973, 16.503], [6.406, 9.623, 22.396], [8.158, 0.533, 21.912], [1.085, 0.527, 19.792], [8.106, 5.974, 19.68], [6.398, 4.375, 22.393], [5.759, 9.733, 15.591], [9.898, 2.942, 23.921], [2.9, 0.499, 23.861], [8.152, 7.038, 23.495], [2.899, 2.94, 23.919], [3.338, 10.287, 16.756], [10.106, 9.652, 20.262], [1.152, 8.508, 22.097], [9.896, 5.749, 23.863], [2.903, 9.624, 22.394], [3.315, 7.741, 15.58], [8.181, 10.199, 18.522], [1.036, 5.488, 15.211], [4.784, 3.572, 15.18], [4.802, 0.694, 16.32], [5.662, 6.884, 15.876], [2.132, 6.972, 17.664], [4.79, 1.791, 14.824], [4.003, 6.486, 16.797], [4.042, 4.221, 13.581], [0.796, 4.234, 13.909], [4.236, 2.543, 19.424], [4.916, 8.476, 14.621], [0.506, 6.068, 16.784], [6.596, 1.86, 20.047], [5.804, 8.073, 13.06], [1.216, 2.476, 14.216], [1.011, 10.454, 15.417], [8.102, 1.215, 19.416], [4.972, 2.699, 17.102], [9.561, 4.142, 13.558], [4.735, 7.661, 18.227], [1.108, 1.65, 15.726], [3.615, 9.523, 13.769], [8.032, 2.491, 18.2]]}, "structure_after_r2SCAN": {"cell_angstrom": [10.5, 10.5, 29.0], "elements": "O O Si O O O O Si Si O O Si O O O Si O O Si Si Si O O Si O O O Si O O Si Si O O O O O Si Si O O O Si Si O O Si O O Si O O O O O O O O O Si O Si Si O O O O Si Si O O Si O Hf O Hf O Hf Hf O O Hf Hf O O O O Hf O O O O O O O Hf O Hf O Hf O Hf O O Hf O O Hf O O O Hf O Hf O O O O O Hf O O O Hf O O O O Hf Hf O Hf Hf Hf O O O Hf O O O O O Hf O O O Ti Ti O O O Ti O Ti O Ti Ti O O O O V O O O V O O", "tags": "0111010001010011100100100000110011000100101011101110101000011010111101111122111211212222112221121111121221112222222211111211121212211212222112221111111111111111111111111", "positions_angstrom": [[2.293, 9.936, 7.052], [7.97, 0.528, 9.634], [4.749, 7.57, 11.784], [3.432, 4.667, 10.847], [10.026, 10.475, 7.257], [9.184, 6.175, 11.989], [7.614, 9.796, 5.948], [3.198, 8.731, 6.457], [0.568, 2.601, 8.525], [3.426, 0.932, 11.933], [9.346, 1.275, 5.16], [3.062, 9.868, 12.219], [1.461, 1.271, 8.532], [9.196, 4.045, 5.291], [5.451, 2.779, 11.653], [6.642, 6.122, 9.614], [2.075, 2.14, 16.56], [6.15, 9.936, 8.104], [1.002, 10.329, 7.951], [6.802, 3.619, 11.371], [3.392, 6.002, 7.333], [3.493, 7.612, 7.61], [7.019, 4.688, 12.57], [0.441, 7.893, 5.657], [5.853, 1.203, 6.142], [0.282, 7.858, 7.298], [1.754, 5.787, 7.4], [6.083, 5.442, 6.599], [8.053, 6.904, 9.778], [5.446, 0.449, 10.476], [0.398, 6.431, 8.109], [9.341, 2.633, 6.08], [6.738, 4.55, 10.036], [3.702, 2.393, 9.743], [2.081, 8.043, 5.385], [0.166, 2.857, 6.983], [4.703, 9.292, 5.975], [3.121, 3.879, 9.485], [6.062, 10.117, 6.487], [10.09, 9.16, 5.076], [1.517, 4.955, 12.503], [6.029, 2.026, 8.603], [3.139, 5.058, 12.378], [9.2, 10.286, 5.852], [0.832, 9.517, 9.357], [1.538, 3.749, 9.145], [0.283, 9.729, 10.872], [9.614, 5.577, 7.513], [10.031, 0.648, 11.16], [4.486, 1.667, 10.964], [9.733, 2.55, 9.413], [6.267, 6.156, 8.042], [3.654, 6.583, 12.484], [4.55, 5.86, 6.132], [1.489, 9.636, 11.938], [10.116, 6.56, 5.145], [7.469, 5.895, 5.826], [5.995, 3.833, 6.603], [8.076, 2.392, 7.06], [6.419, 0.565, 9.218], [3.912, 8.856, 11.256], [9.087, 5.544, 5.936], [8.937, 1.572, 10.411], [3.85, 4.76, 8.303], [8.076, 6.203, 14.477], [9.711, 8.542, 11.117], [5.564, 6.892, 10.565], [9.41, 7.035, 10.643], [6.465, 2.39, 7.085], [8.029, 2.553, 11.323], [0.181, 6.544, 9.702], [8.376, 5.368, 13.136], [5.989, 4.582, 20.269], [9.352, 8.636, 18.396], [4.268, 0.462, 21.861], [7.76, 1.724, 23.44], [3.207, 4.656, 16.175], [1.125, 6.086, 19.773], [2.655, 3.462, 18.081], [6.006, 2.875, 23.869], [7.597, 7.546, 17.844], [5.988, 8.692, 18.481], [9.507, 4.309, 22.338], [6.168, 4.172, 15.452], [4.268, 5.712, 21.855], [9.514, 0.433, 23.814], [0.757, 0.467, 21.856], [4.262, 6.971, 23.437], [1.009, 2.292, 18.936], [0.592, 9.743, 18.087], [9.516, 8.124, 23.867], [7.764, 8.44, 22.054], [4.265, 8.438, 22.048], [5.782, 9.658, 20.234], [9.114, 5.003, 17.012], [4.261, 1.724, 23.44], [2.453, 4.606, 20.138], [4.304, 6.251, 19.878], [10.15, 7.817, 16.612], [5.734, 3.374, 18.616], [4.209, 4.967, 18.318], [0.758, 1.724, 23.439], [9.937, 2.171, 16.576], [0.757, 3.191, 22.047], [0.76, 6.975, 23.434], [2.538, 10.236, 20.112], [0.838, 4.658, 18.071], [9.747, 3.306, 18.351], [6.017, 0.434, 23.812], [4.26, 3.186, 22.045], [2.51, 5.682, 23.799], [9.513, 9.561, 22.34], [7.756, 5.717, 21.856], [2.509, 4.305, 22.335], [7.758, 3.19, 22.049], [0.752, 5.715, 21.854], [5.165, 0.098, 18.03], [6.887, 4.97, 18.051], [6.154, 7.165, 19.96], [7.102, 5.748, 16.137], [2.581, 7.236, 20.205], [2.511, 8.122, 23.865], [9.279, 1.638, 19.762], [4.334, 0.589, 19.819], [9.246, 4.417, 20.008], [6.011, 5.682, 23.813], [9.677, 6.928, 19.399], [6.011, 8.124, 23.87], [1.556, 8.89, 16.462], [6.016, 9.557, 22.343], [7.768, 0.466, 21.858], [0.702, 0.441, 19.74], [7.728, 5.904, 19.641], [6.009, 4.309, 22.339], [5.481, 9.616, 15.644], [9.508, 2.876, 23.867], [2.511, 0.432, 23.807], [7.762, 6.972, 23.441], [2.51, 2.873, 23.865], [3.004, 10.198, 16.699], [9.72, 9.574, 20.197], [0.763, 8.441, 22.043], [9.507, 5.683, 23.809], [2.514, 9.557, 22.34], [3.009, 7.677, 15.537], [7.811, 10.13, 18.446], [0.743, 5.442, 15.166], [4.498, 3.49, 15.163], [4.475, 0.599, 16.27], [5.339, 6.771, 15.858], [1.782, 6.868, 17.61], [4.477, 1.71, 14.786], [3.651, 6.39, 16.741], [3.804, 4.175, 13.551], [0.597, 4.204, 13.833], [3.844, 2.454, 19.365], [4.663, 8.384, 14.617], [0.147, 5.991, 16.727], [6.212, 1.792, 19.998], [5.635, 7.999, 13.096], [0.934, 2.43, 14.17], [0.673, 10.385, 15.395], [7.7, 1.152, 19.319], [4.61, 2.623, 17.05], [9.359, 4.128, 13.516], [4.355, 7.584, 18.175], [0.747, 1.584, 15.666], [3.439, 9.484, 13.749], [7.63, 2.411, 18.107]]}, "run_times": ["melt and quench of 2 cells with the learned potential PET-MAD, 64 runs (169 atoms): 1,965 to 6,290 s each on 4 vCPUs (AMD EPYC, Intel Xeon).", "r²SCAN relaxation, 128 runs (169 atoms): 113 to 1,026 s each on 16 vCPUs (AMD EPYC, Intel Xeon).", "HSE06 single point, 4 runs (169 atoms): 698 to 1,092 s each on 16 vCPUs (AMD EPYC, Intel Xeon)."]}